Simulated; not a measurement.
{"formula": "CsFe2PdCl8", "space_group": "C2/m", "property": "magnetic ground state among collinear orders", "method": {"name": "r²SCAN+U+rVV10 (U = 2.5 eV on Fe)", "program": "dft", "known_error": "On oxides and halides with a U in our tests, it told rightly whether a magnet has a net moment or is an antiferromagnet in 158 of 184, missed measured ordered moments by 0.3 μB on average, and gave an order to 10 of 11 that really have none. Its competing phases and elements may have used any of our builds. Put on one zero, their energies agreed within 0.13 meV per atom in nine of ten, but about one magnetic run in fifty ended in another state."}, "notes": ["The moments are spins alone, and a site's is that within a sphere whose radius is about 0.4 of its atom's shortest bond.", "A label such as Cl1 counts that element's sites, in the structure's order."], "caution": "Some of these results are doubtful; see the notes after them.", "values": {"magnetic_order": "antiferromagnetic", "kind_of_order_is_decided_in_this_method": true, "net_moment_μB_per_formula_unit": 0.0, "site_moments_μB": {"Fe": [3.83, -3.83], "Pd": [0.47, -0.47], "Cl1": [0.14, -0.14], "Cl2": [0.14, -0.14], "Cl3": [0.08, -0.08]}, "list_of_orders": [{"order": "the ground state's order (spins opposed in none of the Fe–Fe pairs at 4.58 Å, all at 4.91 Å and none at 6.45 Å)", "energy_meV_per_magnetic_atom": -3.7}, {"order": "spins opposed in none of the Fe–Fe pairs at 4.58 Å, none at 4.91 Å and all at 6.45 Å", "energy_meV_per_magnetic_atom": -3.6}, {"order": "spins opposed in none of the Fe–Fe pairs at 4.58 Å, all at 4.91 Å and all at 6.45 Å", "energy_meV_per_magnetic_atom": -2.2}, {"order": "parallel spins on Fe with Pd opposed", "energy_meV_per_magnetic_atom": 0}, {"order": "spins opposed in all of the Fe–Fe pairs at 4.58 Å, half at 4.91 Å and half at 6.45 Å", "energy_meV_per_magnetic_atom": 51}]}, "structure": {"cell": {"a": 12.553, "b": 6.71, "c": 8.675, "beta": 112.18}, "sites": [["Cs", "2a", 0, 0, 0], ["Fe", "4i", 0.1928, 0, 0.6608], ["Pd", "2d", 0, 0.5, 0.5], ["Cl", "4i", 0.1919, 0, 0.4085], ["Cl", "4i", 0.3667, 0, 0.8538], ["Cl", "8j", 0.0953, 0.2562, 0.7118]], "relaxed_in": "r²SCAN+U+rVV10 (U = 2.5 eV on Fe)", "starting_structure": "a calculated one from the Alexandria database"}, "ground_state": {"method": "r²SCAN+U+rVV10", "program": "dft", "energy_above_hull_meV_per_atom": 99}, "notes_on_the_results": {"notes": ["By their coarse meshes of k-points, the list's energies can be several meV off.", "Spins are parallel out to 4.58 Å, and opposed in all of the Fe–Fe pairs at 4.91 Å and in none at 6.45 Å.", "This is the lowest state found from 28 collinear starts. The list's distances and energies, per Fe, are from rougher runs with fewer k-points, on the structure relaxed from parallel spins. With the full k-points, and relaxed only where that promised a gain, this state lies 3.8 meV per Fe below the state whose large Fe spins are parallel. Relaxing this order promised next to no gain, so its structure is the one to which the parallel start relaxed. The list leaves out further states, from +56 up.", "The crystal has moments on Pd, which has no U, and in our tests on such compounds the gap in r²SCAN+U+rVV10 was typically a third of HSE06's."]}}